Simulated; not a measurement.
{"formula": "GaAlCl4", "space_group": "Pnna", "property": "relaxed structure and formation energy", "method": {"name": "r²SCAN+rVV10", "program": "dft"}, "notes": ["The hull is built from a list of measured and predicted phases of these elements, in the same method. Most of those were relaxed by a learned potential and then loosely by DFT, which in a few left the potential's cell as it was.", "A label such as Cl1 counts that element's sites, in the structure's order.", "The formation energy is relative to α-Ga, fcc Al and Cl₂ molecules.", "The gap of a halide in r²SCAN+rVV10 is typically 25 to 35% too narrow, by our tests."], "values": {"formation_energy_eV_per_atom": -1.521, "energy_above_hull_meV_per_atom": 30, "cohesive_energy_eV_per_atom": 3.53, "band_gap_eV": 4.64, "gap_is_direct": false, "least_direct_gap_eV": 4.8, "density_g_per_cm3": 2.52, "volume_Å3_per_atom": 26.16, "magnetic_order": "none", "dimensions_of_bonding": 3, "is_polar": false, "nearest_neighbours_Å": {"Al–Cl": 2.15, "Ga–Cl": 3.09}, "neighbours": {"Ga": "8 Cl at 3.09 to 3.17 Å [GaCl₈ triangular dodecahedron]", "Al": "4 Cl at 2.15 Å [AlCl₄ tetrahedron, angles 105 to 113°]", "Cl1": "1 Al at 2.15 Å and 2 Ga at 3.10 and 3.17 Å", "Cl2": "1 Al at 2.15 Å and 2 Ga at 3.09 and 3.15 Å"}, "shortest_distances_of_other_pairs_Å": {"Ga–Al": 3.84}, "lowest_mixture_of_other_formulas": [{"formula": "AlCl3", "space_group": "C2/m", "share_of_atoms": 0.667, "formation_energy_eV_per_atom": -1.856, "structure_is_from": "the Materials Project"}, {"formula": "GaCl2", "space_group": "C2/m", "share_of_atoms": 0.25, "formation_energy_eV_per_atom": -1.258, "structure_is_by_analogy": true}, {"formula": "Ga", "share_of_atoms": 0.083}], "energy_above_that_mixture_meV_per_atom": 30}, "structure": {"cell": {"a": 7.114, "b": 9.4, "c": 9.388}, "sites": [["Ga", "4d", 0.1673, 0.25, 0.25], ["Al", "4c", 0.25, 0, 0.6826], ["Cl", "8e", 0.0093, 0.0443, 0.8138], ["Cl", "8e", 0.1686, 0.6786, 0.9466]], "relaxed_in": "r²SCAN+rVV10", "before_relaxation": {"source": "a calculated one from the Alexandria database", "space_group": "P2_1/c", "cell": {"a": 7.337, "b": 10.184, "c": 12.287, "beta": 125.26}, "sites": [["Ga", "4e", 0.1432, 0.2197, 0.2587], ["Al", "4e", 0.4373, 0.0255, 0.6888], ["Cl", "4e", 0.2054, 0.5533, 0.6884], ["Cl", "4e", 0.2607, 0.1955, 0.5657], ["Cl", "4e", 0.3122, 0.5009, 0.309], ["Cl", "4e", 0.382, 0.6469, 0.0699]]}}, "notes_on_the_results": {"notes": ["DFT reaches this structure both by itself and after a learned potential has taken the relaxation's first steps. No distortion of lower symmetry was looked for, except any that an order of spins or orbitals brings, so the crystal may be unstable against one.", "The crystal's relaxation began in space group P2_1/c with 24 atoms in the primitive cell, and ended within 0.03 Å of the higher symmetry of space group Pnna.", "Through its 8 Cl, Ga shares edges with 2 Ga and 2 Al, and corners with 4 Ga and 4 Al. Through its 4 Cl, Al shares edges with 2 Ga, and corners with 4 Ga.", "The crystal's strongest bonds, judged by their lengths, formed layers before its relaxation, and now form a three-dimensional network. A bond that joins them, Ga–Cl, has shortened from 3.88 to 3.15 Å.", "The GaCl₂ in the mixture lies 30 meV per atom below a measured form, which is in space group Pnna (COD 2107309).", "Another structure of this formula, one from the Materials Project in space group P2_1/c, is level with the crystal, and has nearly the same volume.", "No moments survive from a start with parallel spins.", "The band gap is indirect, from a point near k = (0, 0.41, 0) to a point near k = (0.5, 0.11, 0.5). The least direct gap lies at Γ. Here k is in the reciprocal axes of the conventional cell."], "on_the_method": {"known_error": "On compounds with a large volume per atom in our tests, it missed measured formation enthalpies by 0.06 eV per atom and volumes by 1.7% on average. Its competing phases and elements may have used any of our builds. Put on one zero, their energies agreed within 0.13 meV per atom in nine of ten, but about one magnetic run in fifty ended in another state."}}, "run_times": {"relaxation_and_ground_state": ["The learned potential PET-MAD, first guess at the structure, which DFT may not use (24 atoms): 10 s on 4 vCPUs (Intel Xeon).", "r²SCAN+rVV10 single point, 2 runs (24 atoms, 16 k-points, spin-polarised): 8 to 15 s each on 16 vCPUs.", "r²SCAN+rVV10 relaxation, 5 runs (24 atoms): from 9 s (12 k-points, 7 steps) to 16 s (16 k-points, 8 steps) on 16 vCPUs (Intel Xeon), summing to 61 s.", "r²SCAN+rVV10 single point with band energies, 3 runs (24 atoms, 16 k-points): from 17 s (bands at 70 k-points) to 27 s (bands at 51 k-points) on 16 vCPUs, summing to 62 s.", "Together these used 40 vCPU-minutes."]}}